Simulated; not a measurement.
{"formula": "IOF3", "space_group": "P2_12_12_1", "property": "refractive index and optical absorption", "method": {"name": "r²SCAN+rVV10 by independent particles, moved to HSE06's gap, without excitons, local fields, phonons or spin–orbit coupling", "program": "dft", "known_error": "In our tests on 54 crystals with direct gaps over 1.2 eV, it missed the refractive index measured below the gap by 3% on average, while Abbe numbers were about a quarter too high, and absorption near the edge was often only half the measured."}, "notes": ["Local fields would lower the index and the absorption most for light polarised perpendicular to its chains. If p, d or f levels of I form a band edge, spin–orbit coupling mixes them, which can shrink the spread between polarisations.", "Coordinates of k are in the reciprocal axes of the conventional cell.", "The remaining notes are on the crystal's structure and ground state.", "The gap of a halide in r²SCAN+rVV10 is typically 25 to 35% too narrow, by our tests.", "With spin–orbit coupling a gap in r²SCAN+rVV10 is usually too narrow, so it needn't be nearer the real one than the gap without."], "caution": "Some of these results are doubtful; see the notes after them.", "values": {"refractive_index_at_long_wavelengths": 1.79, "electronic_permittivity": 3.22, "refractive_index_at_589_nm": 1.83, "refractive_index_at_589_nm_by_polarisation": {"along a": 1.83, "along b": 1.79, "along c": 1.88}, "birefringence_at_long_wavelengths": 0.086, "birefringence_at_589_nm": 0.095, "abbe_number": 28, "onset_of_direct_absorption_at_1_per_μm_eV": 4.93, "onset_above_band_gap_eV": 0.07, "onset_of_direct_absorption_at_10_per_μm_eV": 5.22, "direct_absorption_at_589_nm_per_μm": 0, "efficiency_of_an_ideal_solar_cell_0.5_μm_thick_by_direct_absorption_percent": 0.0}, "structure": {"cell": {"a": 4.954, "b": 5.37, "c": 11.132}, "sites": [["I", "4a", 0.1563, 0.0667, 0.0903], ["O", "4a", 0.1854, 0.6578, 0.5315], ["F", "4a", 0.0335, 0.2813, 0.2197], ["F", "4a", 0.038, 0.0081, 0.6839], ["F", "4a", 0.1787, 0.1222, 0.4611]], "relaxed_in": "r²SCAN+rVV10", "starting_structure": "a calculated one from the Materials Project"}, "ground_state": {"method": "r²SCAN+rVV10", "program": "dft", "energy_above_hull_meV_per_atom": 6, "magnetic_order": "none"}, "notes_on_the_results": {"notes": ["Every transition is moved up by 0.90 eV, which makes the least direct gap 4.93 eV, as in HSE06. The band gap in HSE06 is 4.85 eV, and without phonons nothing is absorbed between the two.", "The transition across r²SCAN+rVV10's least direct gap, at a point near k = (0.17, 0, 0), is allowed: its Kane energy 2|p|²/m is 1.99 eV, as a mean over polarisations (0.00 along a, 3.5 along b and 2.4 along c).", "Some polarisation reaches 1 per μm at 4.93 eV, and at 5.11 eV all of them do, a spread of 0.19 eV. By axis, it is first reached at 5.11 eV along a, 4.93 eV along b and 4.93 eV along c.", "Up to 12 eV, the mean ε₂, smoothed, has 5 peaks, of which the lowest in energy and the most prominent are 3.9 at 5.8 eV, 3.7 at 6.8 eV, 3.7 at 8.9 eV and 3.2 at 10.0 eV.", "Spin–orbit coupling, which is left out, narrows the least direct gap by 0.35 eV, and may move the onsets by as much.", "The onsets share the error of HSE06's gap. In our tests on crystals other than halides to which it gave 4 to 6 eV, HSE06 missed 14 measured band gaps by 0.4 eV on average, nearly always too narrow, and 28 edges of absorption by as much, either way.", "The remaining notes are on the crystal's structure and ground state.", "Learned potentials relaxed some other structures of this formula and put them higher, and DFT didn't calculate them, so one may still be lower."]}, "run_times": {"this_property": ["HSE06 single point with band energies (20 atoms, 18 k-points, bands at 8 k-points): 35 s on 16 vCPUs (AMD EPYC).", "r²SCAN+rVV10 single point with independent-particle optics, 2 runs (20 atoms, 60 k-points): 81 s (1 k-point for the optics, 36 empty bands) and 16 min (63 empty bands) on 4 vCPUs (AMD EPYC).", "Together these used 80 vCPU-minutes."]}}